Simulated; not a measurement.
{"material": "amorphous Hf₈₀Si₂₀ oxynitride with 48% N", "family": "amorphous high-κ oxides", "design": {"base": "Hf", "second": "Si", "second_percent": 20, "third": null, "third_percent": 0, "fourth": null, "fourth_percent": 0, "nitrogen": 48}, "nominal_atomic_percent": {"Hf": 30.62, "N": 29.63, "O": 32.1, "Si": 7.65}, "method": "One cell of this glass, which learned potentials quenched from the melt and DFT then relaxed. One cell's values scatter about the glass's. Springs kept the hot anions from pairing. So fast a quench leaves more disorder than a real glass has, and the composition may really crystallise or unmix. VASP then calculated the cells in r²SCAN+rVV10 at one k-point, without spin. A cell counts as relaxed if no force is over 0.15 eV/Å. A learned potential proposes how the ions follow a strain or a field, and directions in which it slides are pinned. That can leave one cell's modulus a fifth too high. The moduli are Voigt's averages, an upper bound. Neighbours are counted within 1.32 times the cation's usual distance to its three nearest anions, and their means are over the cations. The mean bond length averages each kind of bond's median. The formation energy is from the elements' crystals and molecules, whose runs had their own cutoff and k-meshes, with no correction. The electrons' responses are plain r²SCAN's. The spectrum is of independent electrons on a finer mesh, with the empty bands raised by HSE06's shift. Tauc's line is fitted where α is 30,000 to 200,000 per cm, and no gap is given where it ends well below the cells' lowest transitions. The index is at 633 nm, from ε∞ in a finite field, with that spectrum's dispersion.", "check_against_measurements": {"summary": "Against measurements on dense films and bulk glasses of oxides and oxynitrides, this method's mean error, and its root-mean-square error in a change, were: density 1% low and 5% (45 cases); Young's modulus 18% low and 21% (29 cases); index 1% high and 3% (34 cases); dielectric constant κ 3% low and 37% (76 cases); Tauc gap 13% low and 23% (31 cases, and 1 with no value). Over amorphous materials of all sorts, they were 1% high and 2% for 50 bond lengths, and 1% high and 13% for 53 coordination numbers. No formation energy or thermal conductivity was compared.", "properties": {"density": {"bar": "met", "least_change_taken_as_resolved": "12%"}, "Young's modulus": {"bar": "missed, with an error in a change of 21% (23% among films), against a bar of 11% and 64% for predicting no change", "least_change_taken_as_resolved": "26%"}, "refractive index": {"bar": "missed, with an error in a change of 4.1% among films, against a bar of 3.5% and 19% for predicting no change", "least_change_taken_as_resolved": "7%"}, "dielectric constant κ": {"bar": "missed, with an error in a change of 37% (45% among films), against a bar of 15% and 90% for predicting no change", "least_change_taken_as_resolved": "57%"}, "Tauc gap": {"bar": "missed, with an error in a change of 23%, against a bar of 9% and 39% for predicting no change", "least_change_taken_as_resolved": "26%"}, "mean bond length": {"bar": "missed, with an error in a change of 2.7% among films, against a bar of 2% and 22% for predicting no change", "least_change_taken_as_resolved": "4%"}, "mean coordination number": {"bar": "missed, with an error in a change of 13% (15% among films), against a bar of 10% and 69% for predicting no change", "least_change_taken_as_resolved": "17%"}}}, "atoms_in_the_cell": {"Hf": 31, "N": 30, "O": 31, "Si": 7}, "density_g_per_cm3": 9.117, "youngs_modulus_gpa": 168.953, "mean_coordination": 5.684, "mean_bond_length_angstrom": 2.09, "formation_energy_ev_per_atom": -2.575, "static_dielectric_constant": 21.253, "refractive_index": 2.39, "tauc_gap_ev": 3.407, "bulk_modulus_gpa": 139.945, "shear_modulus_gpa": 65.043, "electronic_dielectric_constant": 5.4, "hse06_gap_between_levels_at_gamma_ev": 3.623, "failures": [], "structure_from_the_learned_potential": {"cubic_cell_side_angstrom": 10.673, "positions_angstrom": {"Hf": [[9.22, 3.297, 3.127], [6.673, 0.004, 2.15], [8.789, 7.946, 3.223], [4.12, 5.814, 3.195], [9.053, 0.416, 4.083], [7.958, 2.068, 7.13], [10.453, 7.207, 5.971], [7.916, 10.117, 9.844], [0.763, 10.372, 6.451], [0.524, 4.694, 8.145], [1.119, 5.321, 3.237], [2.867, 10.265, 8.711], [9.764, 5.673, 0.562], [8.434, 6.944, 8.36], [5.442, 8.087, 8.476], [3.217, 5.25, 6.39], [3.531, 10.255, 1.597], [3.523, 8.391, 5.694], [6.51, 2.777, 4.544], [6.39, 4.569, 8.224], [4.816, 0.427, 6.464], [1.224, 8.459, 3.179], [6.668, 4.775, 1.979], [7.415, 9.327, 5.883], [6.967, 5.812, 5.482], [8.029, 3.123, 10.285], [5.099, 1.883, 10.062], [1.795, 3.329, 0.75], [2.48, 6.85, 0.38], [10.601, 1.641, 9.33], [10.25, 0.123, 1.285]], "N": [[4.329, 7.535, 10.217], [8.079, 5.092, 9.53], [2.709, 5.275, 1.746], [6.98, 3.885, 6.395], [0.013, 3.678, 9.947], [2.433, 2.497, 2.753], [8.276, 7.452, 5.258], [10.17, 9.52, 2.962], [3.716, 7.247, 7.437], [5.378, 9.13, 5.867], [6.698, 2.531, 8.778], [3.293, 3.11, 10.085], [1.751, 8.484, 9.132], [5.223, 9.227, 1.734], [10.458, 1.537, 2.832], [1.183, 0.573, 8.227], [2.086, 3.672, 7.293], [5.103, 3.814, 3.141], [6.81, 0.923, 5.983], [7.618, 1.749, 3.086], [10.647, 6.895, 3.894], [1.787, 5.842, 9.417], [7.564, 9.652, 3.774], [6.583, 6.504, 7.533], [10.159, 8.474, 7.567], [7.622, 4.553, 3.855], [5.585, 6.483, 1.849], [1.456, 6.311, 6.828], [0.974, 1.43, 5.222], [2.935, 10.15, 6.559]], "O": [[3.116, 7.6, 3.786], [4.06, 1.748, 8.056], [0.092, 4.223, 1.938], [4.984, 5.991, 5.164], [0.07, 3.991, 4.612], [8.82, 0.854, 8.502], [4.993, 10.098, 8.374], [9.074, 1.427, 0.208], [6.162, 3.341, 0.505], [8.441, 6.558, 1.776], [2.66, 4.942, 4.515], [9.068, 2.326, 5.161], [9.365, 10.366, 5.9], [4.401, 4.37, 7.934], [3.65, 0.353, 10.464], [2.114, 10.565, 3.211], [9.565, 5.74, 7.207], [10.163, 2.894, 7.255], [4.524, 1.856, 4.724], [6.775, 8.212, 10.303], [8.303, 9.832, 1.179], [7.508, 8.978, 8.081], [8.508, 4.043, 1.344], [9.861, 7.311, 9.881], [2.194, 8.755, 1.347], [0.587, 6.785, 1.433], [10.144, 9.841, 10.032], [1.219, 8.72, 5.286], [6.49, 0.536, 0.059], [4.77, 1.218, 2.216], [1.047, 1.304, 0.392]], "Si": [[2.197, 7.054, 8.244], [4.092, 2.425, 3.181], [1.378, 1.375, 3.524], [5.518, 7.835, 0.754], [0.045, 8.578, 9.137], [10.641, 2.726, 5.667], [3.273, 3.191, 8.385]]}}, "structure_relaxed_by_dft": {"cubic_cell_side_angstrom": 10.657, "positions_angstrom": {"Hf": [[9.209, 3.296, 3.109], [6.66, 0.0, 2.178], [8.757, 7.933, 3.201], [4.117, 5.811, 3.169], [9.049, 0.43, 4.099], [7.968, 2.066, 7.087], [10.453, 7.17, 5.947], [7.922, 10.084, 9.891], [0.777, 10.339, 6.427], [0.517, 4.655, 8.132], [1.109, 5.307, 3.213], [2.901, 10.199, 8.7], [9.698, 5.649, 0.538], [8.444, 6.914, 8.342], [5.458, 8.098, 8.47], [3.208, 5.232, 6.352], [3.487, 10.277, 1.601], [3.54, 8.357, 5.672], [6.497, 2.787, 4.531], [6.384, 4.558, 8.21], [4.8, 0.448, 6.422], [1.211, 8.436, 3.175], [6.654, 4.76, 1.921], [7.426, 9.317, 5.905], [6.957, 5.816, 5.46], [8.025, 3.008, 10.26], [5.091, 1.859, 10.009], [1.794, 3.34, 0.719], [2.427, 6.89, 0.37], [10.624, 1.566, 9.351], [10.305, 0.072, 1.317]], "N": [[4.285, 7.601, 10.209], [8.113, 5.067, 9.53], [2.691, 5.286, 1.727], [7.006, 3.893, 6.384], [0.062, 3.611, 9.933], [2.417, 2.521, 2.751], [8.281, 7.447, 5.258], [10.151, 9.51, 3.032], [3.718, 7.265, 7.45], [5.392, 9.118, 5.884], [6.661, 2.533, 8.737], [3.298, 3.101, 10.036], [1.737, 8.44, 9.141], [5.177, 9.23, 1.77], [10.439, 1.533, 2.825], [1.212, 0.528, 8.212], [2.072, 3.645, 7.245], [5.088, 3.819, 3.125], [6.796, 0.934, 5.947], [7.604, 1.741, 3.088], [10.617, 6.881, 3.87], [1.778, 5.818, 9.413], [7.563, 9.636, 3.794], [6.583, 6.5, 7.534], [10.162, 8.468, 7.528], [7.582, 4.555, 3.825], [5.569, 6.479, 1.818], [1.475, 6.281, 6.82], [0.943, 1.425, 5.212], [2.939, 10.109, 6.551]], "O": [[3.116, 7.601, 3.728], [4.041, 1.723, 8.009], [0.072, 4.227, 1.917], [4.957, 6.011, 5.158], [0.081, 4.004, 4.604], [8.757, 0.961, 8.602], [5.02, 10.113, 8.361], [9.107, 1.37, 0.293], [6.149, 3.301, 0.483], [8.389, 6.512, 1.759], [2.659, 4.934, 4.483], [9.047, 2.365, 5.134], [9.322, 10.447, 5.968], [4.399, 4.347, 7.867], [3.664, 0.334, 10.434], [2.104, 10.568, 3.228], [9.571, 5.71, 7.181], [10.143, 2.87, 7.247], [4.491, 1.874, 4.733], [6.74, 8.237, 10.312], [8.316, 9.767, 1.235], [7.527, 8.961, 8.104], [8.479, 3.991, 1.315], [9.814, 7.34, 9.882], [2.076, 8.843, 1.302], [0.569, 6.776, 1.428], [10.134, 9.863, 9.989], [1.235, 8.678, 5.276], [6.526, 0.566, 0.088], [4.742, 1.211, 2.239], [1.111, 1.266, 0.42]], "Si": [[2.2, 7.025, 8.238], [4.069, 2.442, 3.182], [1.369, 1.395, 3.528], [5.477, 7.858, 0.769], [0.041, 8.576, 9.108], [10.627, 2.738, 5.661], [3.268, 3.171, 8.335]]}}, "run_times": ["melt and quench on the learned potential PET-MAD-S 1.6 (with VASP's single points, to correct its pressure), 6 runs (99 to 102 atoms): 3,914 to 8,145 s each on 4 vCPUs (AMD EPYC, Intel Xeon).", "r²SCAN+rVV10 relaxation in VASP, 6 runs (99 to 102 atoms): 316 to 961 s each on 16 vCPUs (AMD EPYC, Intel Xeon).", "r²SCAN response to a field in VASP, 4 runs (99 to 102 atoms): 1,296 to 3,538 s each on 16 vCPUs (AMD EPYC).", "r²SCAN+rVV10 force constants in VASP, 4 runs (99 to 102 atoms): 484 to 771 s each on 16 vCPUs (AMD EPYC, Intel Xeon).", "r²SCAN+rVV10 elastic constants in VASP, 6 runs (99 to 102 atoms): 747 to 1,681 s each on 16 vCPUs (AMD EPYC, Intel Xeon).", "HSE06 levels in VASP, 4 runs (99 to 102 atoms): 194 to 313 s each on 16 vCPUs (AMD EPYC).", "r²SCAN optical spectrum in VASP, 4 runs (99 to 102 atoms): 438 to 813 s each on 16 vCPUs (AMD EPYC, Intel Xeon)."]}